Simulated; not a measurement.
{"film": "amorphous WO₃", "guest": "Sn", "method": "Plane-wave PAW DFT in our DFT code, at Γ, in fixed periodic cells with one added atom of the guest. Many starts were proposed by a learned potential, and r²SCAN found every structure here, with a cutoff of 330 eV, coarse grids and a held total spin. Energies are single points at those structures, with a free spin and the program's search for lower electronic states, in r²SCAN, r²SCAN+rVV10 and PBEsol at 570 eV, and in HSE06 and DD-PBE0 at 510 eV. (The cutoffs are smooth, and the program's warnings quote their upper ends, 10% higher.) Another method may prefer another site, spin or path than r²SCAN's. DD-PBE0 is PBE0 with 1/ε∞ of exact exchange, here 0.29. A full shell with a wide gap was tested for a magnetic state only in r²SCAN. There is no spin–orbit coupling, and no thermal or zero-point term. A cell's highest filled and lowest empty Kohn–Sham levels are given where they lie at the guest, shifted for its images, which can put them outside the gap.", "cells": "The film is modelled by 6 periodic cells, with no surface, which were chosen from 7 for a low energy and a wide gap. First the learned potential PET-MAD-S 1.6 quenched them from the melt at a median rate of about 70 K/ps, with springs to keep hot anions from pairing. r²SCAN, in an earlier build of our DFT code, then aged each by keeping whichever of over 100 local disturbances lowered it, and r²SCAN+rVV10 relaxed it to zero stress. The cells that are wide enough to use are open ones, with large voids and many terminal O. This record uses 2 of them.", "check_against_measurements": "We found no measured energy of solution or charge level to check these against. Ten ions' bonds in silica, two silicate glasses and As₂Se₃ were a mean of 3.7% from those in X-ray absorption, and mostly too long, which missed our mark of 3%. The measured ions have compensating charges nearby, which these lack, and six are in a glass of another composition.", "known_errors": "Cells scatter by a median 0.14 eV, and in 10 trials another seed's first search moved the stablest energy by a mean of 0.15 eV (each about 6% of a typical one), and at worst by 0.65 eV. In cells four times as large, 9 energies at charge +1 moved by a mean of 0.02 eV (about 1%), 16 at +2 by 0.10 eV (2%), and 10 at higher charges by 0.25 eV (5%), and at worst by 0.53 eV. About a tenth of charged sites have a potential that is centred away from the guest, and can be further off. VASP's r²SCAN, at the same structures, differed from 21 energies of solution by a mean of 0.04 eV (1.5%). A search twice as hard found a site over 0.1 eV lower for 16 of 81 charges, and ended that much higher for 3. Real films have rarer and deeper sites, and other defects, than a few small cells do, and their density may differ.", "film_alone": {"atoms_in_a_cell": {"O": 81, "W": 27}, "density_g_per_cm3": 5.0, "gap_at_Γ_eV": {"r²SCAN": 2.71, "r²SCAN+rVV10": 2.71, "PBEsol": 2.35, "HSE06": 3.7, "DD-PBE0": 4.81}}, "definitions": "An energy of solution is that of moving one atom from its own crystal (white (β) Sn, relaxed in each semilocal method on a dense mesh), or from the vacuum, to the lowest site found in a cell. Any electrons go to or from the middle of that method's gap. A real contact sets another Fermi level, and each eV higher adds the charge × 1 eV, so a negative energy needn't mean that the metal dissolves. A charge is the whole cell's, and needn't be the guest's oxidation state. Its images are corrected by Kumagai and Oba's scheme. Charges from 0 to +4 were tried. A learned potential relaxed over 100 starts in a cell, in its voids and its bonds, and at each charge r²SCAN relaxed the lowest few and some others. In cell 1 r²SCAN also started from low sites found there for Pt, Au and Cu. In cell 2 r²SCAN also started from low sites found there for Zn, Ru and Mn. The guest replaces no atom, so a slow reaction with the film could end lower. A charge has values only if r²SCAN leaves no loose electron, hole or spin in the film in at least half of the cells, though the film's own bonds may take up or give a pair of electrons. A level under 0 or over the gap lies in a band. Two of the film's atoms count as bonded up to 0.33 Å over their covalent radii's sum, unless both are Si, Ge, B or P and they share two or more N, O or C neighbours. A bond is listed as broken or made only if their distance also changes by over 0.5 Å, and a metal's contacts with metals, Si or Ge aren't listed.", "stablest_charge_at_mid-gap": {"r²SCAN": "+4", "r²SCAN+rVV10": "+4", "PBEsol": "+4", "HSE06": "+4", "DD-PBE0": "+4"}, "its_mean_energy_of_solution_eV": {"from_its_crystal": {"r²SCAN": -5.15, "r²SCAN+rVV10": -4.75, "PBEsol": -4.33}, "from_the_free_atom": {"r²SCAN": -8.28, "r²SCAN+rVV10": -8.14, "PBEsol": -7.9, "HSE06": -9.54, "DD-PBE0": -9.83}}, "references'_moments_μB": {"the_free_atom": 2.0}, "mean_charge_levels_over_the_valence_edge_eV": {"r²SCAN": {"+4/+2": 1.91}, "r²SCAN+rVV10": {"+4/+2": 1.75}, "PBEsol": {"+4/+2": 1.52}, "HSE06": {"+4/+2": 2.86}, "DD-PBE0": {"+4/+2": 3.49}}, "methods_agree_on": {"the_stablest_charge": true, "the_sign_from_its_crystal": true, "the_sign_from_the_free_atom": true}, "by_charge": {"+2": {"mean_from_its_crystal_eV": {"r²SCAN": -4.05, "r²SCAN+rVV10": -3.97, "PBEsol": -3.65}, "mean_from_the_free_atom_eV": {"r²SCAN": -7.18, "r²SCAN+rVV10": -7.35, "PBEsol": -7.22, "HSE06": -7.53, "DD-PBE0": -7.66}, "r²SCAN_lowest_sites": {"cell 1": {"from_its_crystal_eV": -3.75, "charge_correction_in_that_eV": 0.32, "film's_bonds_changed": "none", "neighbours_Å": "O 2.15, O 2.25, O 2.26", "guest's_Bader_charge_e": 1.6, "cell's_moment_μB": 0, "highest_filled_level": {"over_the_film's_valence_edge_eV": -0.19, "share_on_the_guest": 0.46}, "atoms_within_3.6_Å_of_the_guest_xyz": "O -0.10 1.58 1.46; O -1.68 -0.75 1.30; O -1.37 1.31 -1.22; O 0.21 -2.57 -0.97; W -1.50 2.04 2.45"}, "cell 2": {"from_its_crystal_eV": -4.34, "charge_correction_in_that_eV": 0.58, "film's_bonds_changed": {"broken": {"W–O": 8}, "made": {"W–O": 8}}, "neighbours_Å": "O 2.18, O 2.20, O 2.30, O 2.43", "guest's_Bader_charge_e": 1.61, "cell's_moment_μB": 0, "highest_filled_level": {"over_the_film's_valence_edge_eV": 0.04, "share_on_the_guest": 0.51}, "atoms_within_3.6_Å_of_the_guest_xyz": "O -0.80 0.28 2.01; O -0.93 -1.96 0.39; O -2.11 0.46 -0.80; O 0.83 2.09 0.91; O 3.48 0.26 0.36; O -1.38 3.10 -1.02"}}}, "+4": {"mean_from_its_crystal_eV": {"r²SCAN": -5.15, "r²SCAN+rVV10": -4.75, "PBEsol": -4.33}, "mean_from_the_free_atom_eV": {"r²SCAN": -8.28, "r²SCAN+rVV10": -8.14, "PBEsol": -7.9, "HSE06": -9.54, "DD-PBE0": -9.83}, "r²SCAN_lowest_sites": {"cell 1": {"from_its_crystal_eV": -4.95, "charge_correction_in_that_eV": 0.91, "film's_bonds_changed": {"broken": {"W–O": 14}, "made": {"W–O": 12}}, "neighbours_Å": "O 2.00, O 2.01, O 2.03, O 2.04, O 2.06, O 2.19", "guest's_Bader_charge_e": 2.72, "cell's_moment_μB": 0, "atoms_within_3.6_Å_of_the_guest_xyz": "O -1.95 -0.42 0.07; O -0.11 0.89 -1.80; O 0.30 -0.17 2.00; O 2.03 0.21 -0.10; O 0.27 -1.99 -0.48; O -0.74 1.98 0.58; W 3.42 -0.93 -0.08; W -1.33 1.47 -2.98; W 1.48 -0.90 3.14"}, "cell 2": {"from_its_crystal_eV": -5.35, "charge_correction_in_that_eV": 0.92, "film's_bonds_changed": {"broken": {"W–O": 20}, "made": {"W–O": 15}}, "neighbours_Å": "O 2.00, O 2.01, O 2.03, O 2.09, O 2.11, O 2.25", "guest's_Bader_charge_e": 2.7, "cell's_moment_μB": 0, "atoms_within_3.6_Å_of_the_guest_xyz": "O 0.89 1.78 0.10; O 0.44 -0.52 -1.90; O -0.81 -1.81 0.46; O 1.78 -0.50 0.96; O -1.51 0.64 1.33; O -1.50 1.24 -1.12; W -2.67 1.74 0.54; O 2.62 -1.83 -1.36"}}}}, "charges_with_no_value": {"0": "In r²SCAN an electron lies in the film, away from the guest, in most or all of the cells.", "+1": "In r²SCAN an electron lies in the film, away from the guest, in most or all of the cells.", "+3": "In r²SCAN an electron lies in the film, away from the guest, in most or all of the cells."}, "run_times": ["the guest's starting places, by geometry alone, 2 runs: 8 to 12 s each on 4 vCPUs (AMD EPYC 9755).", "relaxations with a learned potential, and not DFT, 20 runs (109 atoms): 3 to 21 s each on one shared H100.", "relaxations at each charge, in r²SCAN at the searches' cutoff, in our DFT code, 2 runs (109 atoms): 103 to 115 s each on one H100.", "relaxations at each charge, in r²SCAN at the searches' cutoff, in our DFT code, 9 runs (109 atoms): 239 to 845 s each on 4 vCPUs (AMD EPYC 9755).", "relaxations of the film with the guest taken out, in r²SCAN at the searches' cutoff, in our DFT code, 6 runs (108 atoms): 267 to 876 s each on 4 vCPUs (AMD EPYC 9755).", "single points in r²SCAN, with the search for lower states, in our DFT code, 5 runs (108 atoms): 131 to 298 s each on 8 vCPUs (AMD EPYC 9755).", "single points in r²SCAN, then r²SCAN+rVV10, then PBEsol, with the search for lower states, in our DFT code, 8 runs (108 to 109 atoms): 149 to 1,183 s each on 8 vCPUs (AMD EPYC, AMD EPYC 9755).", "single points in HSE06, then DD-PBE0, with the search for lower states, in our DFT code, 2 runs (108 atoms): 16 to 29 s each on one H200.", "single points in HSE06, then DD-PBE0, with the search for lower states, in our DFT code, 6 runs (109 atoms): 20 to 58 s each on one H100.", "the free atom in r²SCAN, in our DFT code (1 atoms): 185 s on 8 vCPUs (AMD EPYC).", "the free atom in r²SCAN+rVV10, in our DFT code (1 atoms): 380 s on 8 vCPUs (AMD EPYC).", "the free atom in PBEsol, in our DFT code (1 atoms): 100 s on 8 vCPUs (AMD EPYC).", "the free atom in HSE06, in our DFT code (1 atoms): 107 s on 8 vCPUs (AMD EPYC).", "the free atom in DD-PBE0, in our DFT code (1 atoms): 66 s on 8 vCPUs (AMD EPYC).", "the guest's own crystal, relaxed in r²SCAN, in our DFT code (4 atoms): 27 s on 8 vCPUs (AMD EPYC).", "the guest's own crystal, relaxed in r²SCAN+rVV10, in our DFT code (4 atoms): 42 s on 8 vCPUs (AMD EPYC).", "the guest's own crystal, relaxed in PBEsol, in our DFT code (4 atoms): 17 s on 8 vCPUs (AMD EPYC)."]}